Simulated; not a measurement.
{"formula": "MgTi2O5", "space_group": "Cmc2_1", "property": "elastic stiffness", "method": {"name": "r²SCAN, from the stresses under strains of about 1% with the atoms relaxed, at 0 K", "program": "dft", "known_error": "In our tests of r²SCAN on semiconductors and insulators without moments, the bulk modulus was typically 6% from the measured one (167 crystals), and the shear modulus 4%, mostly too high (57)."}, "notes": ["The constants are the independent ones, in Voigt's notation, with x along a and y in the plane of a and b.", "The first three moduli are a polycrystal's, as Hill's means of Reuss's and Voigt's bounds, and they give the sound speeds and the Debye temperature. The hydrostatic bulk modulus is a single crystal's, in the limit of zero pressure. The minimum conductivity is Cahill's estimate of what vibrations alone would carry in the same solid fully disordered, at high temperature, and isn't the crystal's.", "An elastically stable crystal can still have unstable vibrations.", "The remaining notes are on the crystal's structure and ground state.", "In a wide-gap oxide of Ti, V, Nb, Ta, Mo or W, the gap in r²SCAN is typically 0 to 15% below the measured edge of absorption, by our tests."], "structure": {"cell": {"a": 3.742, "b": 9.848, "c": 9.85}, "sites": [["Mg", "4a", 0, 0.1438, 0], ["Ti", "4a", 0, 0.1348, 0.3787], ["Ti", "4a", 0, 0.1852, 0.6824], ["O", "4a", 0, 0.043, 0.8141], ["O", "4a", 0, 0.0482, 0.5527], ["O", "4a", 0, 0.2539, 0.1974], ["O", "4a", 0, 0.2935, 0.5129], ["O", "4a", 0, 0.3186, 0.8549]], "relaxed_in": "r²SCAN", "starting_structure": "a calculated one from the Materials Project"}, "values": {"bulk_modulus_GPa": 176, "shear_modulus_GPa": 76.2, "young_modulus_GPa": 200, "poisson_ratio": 0.31, "elastically_stable": true, "elastic_constants_GPa": {"C11": 321, "C12": 141, "C13": 134, "C22": 266, "C23": 83.6, "C33": 300, "C44": 74.3, "C55": 103, "C66": 45.6}, "density_g_per_cm3": 3.66, "hydrostatic_bulk_modulus_GPa": 174, "bulk_modulus_bounds_GPa": [174, 178], "shear_modulus_bounds_GPa": [72.7, 79.7], "universal_anisotropy_index": 0.51, "bulk_over_shear_modulus": 2.31, "young_moduli_along_x_y_z_GPa": [216, 201, 241], "linear_compressibilities_along_x_y_z_per_TPa": [1.13, 2.49, 2.13], "longitudinal_sound_speed_km_per_s": 8.71, "transverse_sound_speed_km_per_s": 4.56, "mean_sound_speed_km_per_s": 5.1, "debye_temperature_K": 676, "minimum_lattice_thermal_conductivity_W_per_m_K": 2.0}, "measured": ["Measured on MgTi2O5 (Cmcm): Young's modulus 241 GPa (polycrystal).", "Measured on MgTi2O5 (karrooite (pseudobrookite type), Cmcm): bulk modulus 165 GPa (ordered cations, K' fixed at 4, high-pressure X-ray diffraction).", "Measured on MgTi2O5 (alloy, Cmcm): bulk modulus 158 GPa (high-pressure single-crystal X-ray diffraction).", "Measured on MgTi2O5 (karrooite, pseudobrookite type, Cmcm): bulk modulus 158 GPa (disordered cations, isothermal, K' fixed at 4, high-pressure X-ray diffraction).", "Measured on MgTi2O5 (Cmcm): density 3.58 g/cm³.", "Measured on MgTi2O5 (Cmcm): density 3.66 g/cm³ (theoretical full density)."], "ground_state": {"method": "r²SCAN", "program": "dft", "energy_above_hull_meV_per_atom": 23, "magnetic_order": "none"}, "notes_on_the_results": {"notes": ["The remaining notes are on the crystal's structure and ground state.", "The crystal lies 23 meV per atom above another structure of this formula, one from the Materials Project in space group Cmcm."]}, "run_times": {"this_property": ["r²SCAN relaxation in a fixed cell for the elastic constants, 7 runs (16 atoms, 108 k-points): from 12 s (2 steps) to 29 s (5 steps) on 16 vCPUs (AMD EPYC), summing to 2.7 min."]}}